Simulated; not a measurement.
{"formula": "NiRu2Pt2", "space_group": "I4/mmm", "property": "Mössbauer parameters", "of": {"nucleus": "99Ru"}, "method": {"name": "r²SCAN", "program": "dft", "known_error": "In our tests its isomer shifts missed 11 measured ones by 0.06 mm/s on average, of a range of 1.9."}, "notes": ["The parameters are for atoms at rest. Velocities are for the γ ray of 89.4 keV. The coupling is eQVzz, for the excited level's tabulated quadrupole moment Q of +231 mb (Stone, IAEA, INDC(NDS)-0833, 2021).", "The hyperfine field rests on the calculated magnetic order, leaves out its orbital and dipolar parts, which can be as large, and isn't given as a value. In our tests on two oxides, with parallel spins, it was 0.9 and 2.9 times the measured one.", "The isomer shift is against Ru metal, from the density at the nucleus by a straight line that is fitted to the measured shifts of 11 sites. Four of those are complex ions, which we calculated in salts of our own choice. We haven't compared this nucleus's calculated couplings with measured ones.", "Spin–orbit coupling is left out, which can move the gradients at and beside Pt. In our tests it moved some heavy elements' by next to nothing, and Bi's in Bi₂Se₃ by over half.", "The gradients are those of the magnetic state, whose order, uneven filling of the orbitals or slight distortion can give a site a gradient or an asymmetry that the structure's symmetry forbids.", "The remaining notes are on the crystal's structure and ground state.", "r²SCAN can give a metal moments that are too large, or that the real one lacks, and can choose the wrong order."], "caution": "The crystal's structure or ground state is in some doubt; see the notes after the results.", "structure": {"cell": {"a": 2.705, "c": 18.727}, "sites": [["Ni", "2a", 0, 0, 0], ["Ru", "4e", 0, 0, 0.2036], ["Pt", "4e", 0, 0, 0.4041]], "relaxed_in": "r²SCAN", "starting_structure": "a calculated one from the Alexandria database"}, "values": {"sites": {"Ru": {"isomer_shift_mm_per_s": -0.06, "quadrupole_coupling_mm_per_s": -0.02, "Vzz_1e21_V_per_m2": -0.2, "asymmetry": 0, "Vzz_axis": "along c", "contact_hyperfine_field_T": null}}}, "ground_state": {"method": "r²SCAN", "program": "dft", "energy_above_hull_meV_per_atom": 26, "magnetic_order": "ferromagnetic", "kind_of_order_is_decided_in_this_method": false}, "notes_on_the_results": {"notes": ["At Ru the calculation gives a contact hyperfine field of −2.5 T, counted as positive along the crystal's net spin moment.", "By Löwdin's projections, Ru's d orbitals hold 7.17 electrons, and dxy + dx²−y² − (dxz + dyz)/2 − dz² is +0.03, with z along the axis of Vzz. These counts move charge from anions to cations, so they compare only between sites with like neighbours, and to about 0.03 electron. A positive imbalance makes Vzz more positive, but uneven p orbitals, which aren't counted, often outweigh it.", "The remaining notes are on the crystal's structure and ground state.", "The magnetic order is undecided, since the lowest states are too close to rank with confidence."]}, "run_times": {"this_property": ["r²SCAN single point with electric field gradients, 2 runs (5 atoms, spin-polarised): 27 s (3,125 k-points) and 39 s (5,400 k-points) on 16 vCPUs (AMD EPYC).", "r²SCAN single point (5 atoms, 1,600 k-points, spin-polarised): 61 s on 4 vCPUs (AMD EPYC).", "Together these used 22 vCPU-minutes."]}}